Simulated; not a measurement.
{"material": "PdGa₅ on β-Ga₂O₃(100)", "family": "contacts to zinc oxide and gallium oxide", "design": {"semiconductor": "beta-Ga2O3", "face": "(100)", "contact": "PdGa5"}, "name": "PdGa₅ on β-Ga₂O₃(100)", "semiconductor": "beta-Ga2O3", "semiconductor_face": "(100)", "contact": "PdGa5", "contact_structure": "relaxed from COD 1522867", "contact_space_group": "I4/mcm", "spin": "none, so any magnetic order is left out", "terminating_element": null, "segregated_element": null, "method": "Periodic cells of alternating semiconductor and contact, each with two interfaces and its own orientation of the contact, which takes the strain. The learned potential PET-MAD chose each cell's endings and arrangement. The DFT code then relaxed all but the semiconductor's middle in r²SCAN (PAW, 480 eV). A barrier joins r²SCAN's Fermi level to the bulk's HSE06 band edges through the electrostatic potential in that middle. It and the interface energy are means of the cell's two interfaces. The interface energy is against the bulk semiconductor and the strained contact, whose strain energy is the learned potential's, at the chemical potentials given, which are in the middle of any range that is left free, and against the pure element for any added atoms. That with no reservoir has each cell at the potentials that favour it least, of those that the two crystals allow. A relaxation has settled once its forces are under 0.12 eV/Å and the next step promises under 0.03 eV, or once they are under 0.35 eV/Å and two steps have gained under 0.03 eV.", "check_against_measurements": {"summary": "This method failed its comparison with measurements on such contacts. Against published electron barriers of 28 contacts on ZnO and β-Ga₂O₃, it was 0.57 eV off (root mean square), and 0.28 eV too low on average. The difference between two contacts was 0.75 eV off, which is worse than the 0.25 eV of predicting none, as it makes barriers vary with the metal far more than measured ones do. Compounds and interface energies are unchecked. That comparison came before the search was made to favour stoichiometric faces, and a rerun of most of its cases was still worse than predicting none. The calculated gaps of ZnO and β-Ga₂O₃ are only 2.50 and 4.19 eV, against a measured 3.35 (as quoted in Allen's thesis, University of Canterbury, 2008) and 4.88 (as quoted by Mock et al., Physical Review B 96, 245205, 2017), so hole barriers are probably too low. So these values are this method's, and aren't known to be a real contact's.", "properties": {}}, "notes": ["every interface is clean and at 0 K; the search lets the outer 3 to 4 Å of each crystal mix, which for a reactive metal can take up most or all of the contact, as that may be only 11 Å thick", "the search is short and can miss the lowest arrangement, and the barriers have no image lowering or band bending", "the k-mesh is shifted to leave out the zone's centre, so states at a band's very edge aren't sampled; a negative barrier means that the Fermi level lies in the band, and its size is rough", "in choosing the cells, any more or less O than a stoichiometric face has was priced at whichever end of the semiconductor's range of chemical potentials favours it least"], "caution": "Some of these results are doubtful; see the notes after them.", "electron_barrier_eV": 0.26, "hole_barrier_eV": 3.93, "hse06_band_gap_eV": 4.19, "interface_energy_J_per_m2": 1.05, "interface_energy_with_no_reservoir_J_per_m2": 1.34, "values_are": "means over the cells", "cells_without_a_result": 0, "barrier_standard_error_eV": 0.19, "barrier_standard_error_is": "from the 0.27 eV by which such a contact's cells usually scatter", "chemical_potentials_against_the_elements_eV": {"Ga": -0.13, "O": -3.39, "Pd": -0.66}, "cells": [{"contact_face": "(101)", "contact_strains_percent": [-1.7, -5.6], "area_angstrom2": 35.3, "formula": "Ga62O50Pd7", "electron_barrier_eV": 0.14, "hole_barrier_eV": 4.04, "interface_energy_J_per_m2": 1.04, "rough_electron_barriers_at_the_semiconductors_upper_and_lower_faces_from_the_field_in_its_middle_eV": [0.43, -0.14], "k_mesh": [6, 6, 1], "largest_force_eV_per_angstrom": 0.087, "relaxation_settled": true, "thickest_mixed_layer_angstrom": 0.0, "contact_atoms": 36, "contact_atoms_over_3.6_angstrom_from_the_semiconductors": 25, "structure_from_the_learned_potential": {"lattice_angstrom": [[-6.077, 0.0, 0.0], [-3.038, -5.808, 0.0], [-2.97, -1.415, 42.774]], "species": ["Ga", "Ga", "Ga", "Ga", "Pd", "Ga", "Ga", "Ga", "Ga", "O", "O", "O", "O", "O", "O", "Ga", "Ga", "Ga", "Ga", "O", "O", "O", "O", "Ga", "Ga", "Ga", "Ga", "O", "O", "O", "O", "O", "O", "O", "O", "Ga", "Ga", "Ga", "Ga", "O", "O", "O", "O", "Ga", "Ga", "Ga", "Ga", "O", "O", "O", "O", "O", "O", "O", "O", "Ga", "Ga", "Ga", "Ga", "O", "O", "O", "O", "Ga", "Ga", "Ga", "Ga", "O", "O", "O", "O", "O", "O", "O", "O", "Ga", "Ga", "Ga", "Ga", "O", "O", "O", "O", "Ga", "Ga", "Ga", "O", "O", "O", "Ga", "O", "Ga", "Ga", "Pd", "Pd", "Ga", "Ga", "Ga", "Ga", "Pd", "Ga", "Ga", "Ga", "Ga", "Ga", "Pd", "Ga", "Ga", "Ga", "Ga", "Ga", "Pd", "Ga", "Ga", "Ga", "Ga", "Ga", "Pd", "Ga"], "cartesian_positions_angstrom": [[-5.756, -0.135, -17.072], [-5.437, -3.711, -16.504], [-7.9, -3.611, -15.96], [-3.545, -1.696, -15.66], [-4.696, -5.737, -15.041], [-5.262, -0.241, -14.526], [-4.55, -3.484, -13.869], [-1.53, -1.459, -13.119], [-7.587, -4.372, -12.938], [-6.226, -2.961, -12.879], [-2.901, -2.935, -12.835], [-1.512, -1.503, -11.1], [-7.583, -4.246, -10.992], [-4.561, -4.188, -11.014], [-4.565, -1.566, -10.97], [-6.01, -2.87, -10.852], [-3.115, -2.867, -10.851], [-4.554, -5.742, -10.029], [-7.594, -5.837, -9.962], [-6.055, -5.77, -8.996], [-3.054, -5.761, -8.995], [-6.091, -2.901, -8.941], [-3.024, -2.901, -8.944], [-4.558, -2.889, -7.878], [-1.519, -2.885, -7.856], [-3.034, -0.067, -7.031], [-6.08, -0.067, -7.031], [-4.556, -1.271, -7.034], [-1.518, -1.278, -6.993], [-4.556, -4.465, -6.908], [-7.595, -4.473, -6.906], [-3.036, -5.657, -5.071], [-6.078, -5.658, -5.071], [-3.038, -3.038, -4.931], [-6.076, -3.038, -4.931], [-7.596, -4.247, -4.864], [-4.557, -4.247, -4.864], [-6.076, -1.428, -4.054], [-3.038, -1.428, -4.054], [-4.557, -1.385, -3.02], [-1.519, -1.385, -3.02], [-7.596, -4.382, -2.931], [-4.557, -4.382, -2.931], [-6.076, -4.339, -1.897], [-3.038, -4.339, -1.897], [-4.557, -1.52, -1.087], [-1.519, -1.52, -1.087], [-3.038, -2.729, -1.02], [-6.076, -2.729, -1.02], [-3.038, -0.118, -0.913], [-6.076, -0.118, -0.913], [-4.557, -1.303, 0.913], [-1.519, -1.303, 0.913], [-7.596, -4.5, 1.02], [-4.557, -4.5, 1.02], [-6.076, -5.709, 1.087], [-3.038, -5.709, 1.087], [-4.557, -2.89, 1.897], [-1.519, -2.89, 1.897], [-3.038, -2.847, 2.931], [-6.076, -2.847, 2.931], [-3.038, -0.036, 3.02], [-6.076, -0.036, 3.02], [-4.557, -5.802, 4.054], [-7.596, -5.802, 4.054], [-3.038, -2.982, 4.864], [-6.076, -2.982, 4.864], [-7.596, -4.192, 4.931], [-4.557, -4.192, 4.931], [-1.518, -1.572, 5.074], [-4.558, -1.57, 5.074], [-3.041, -2.761, 6.904], [-6.072, -2.764, 6.914], [-6.081, -0.15, 7.022], [-3.034, -0.148, 7.034], [-4.558, -1.352, 7.028], [-1.519, -1.361, 7.034], [-3.056, -4.341, 7.871], [-6.063, -4.341, 7.887], [-7.609, -4.31, 8.921], [-4.551, -1.489, 8.988], [-1.515, -1.472, 9.009], [-4.548, -4.335, 8.98], [-6.063, -1.495, 9.996], [-3.041, -1.401, 10.001], [-7.543, -4.303, 10.822], [-6.106, -5.643, 10.966], [-6.097, -3.034, 11.009], [-9.03, -5.705, 11.02], [-4.644, -4.366, 10.927], [-3.053, -2.996, 11.037], [-5.802, -0.1, 12.985], [-3.392, -2.865, 13.036], [-4.76, -4.807, 13.796], [-7.502, -4.025, 14.005], [-1.455, -1.504, 14.248], [-3.748, -0.565, 14.282], [-5.367, -2.714, 14.971], [-3.283, -4.366, 15.913], [-7.345, -2.73, 16.549], [-3.478, -1.584, 16.648], [-0.465, -0.59, 17.585], [-7.265, -5.008, 17.486], [-5.145, -3.334, 17.801], [-2.101, -2.579, 18.944], [-4.316, -1.082, 19.149], [-5.185, -5.498, 19.389], [-8.208, -4.815, 20.399], [-4.274, -3.149, 20.516], [-6.483, -1.486, 20.51], [-3.488, -0.856, 21.786], [-4.323, -5.203, 21.892], [-6.536, -3.812, 22.049], [-3.526, -3.063, 23.389], [-1.077, -1.51, 23.177], [-8.23, -5.552, 23.47], [-5.331, -5.013, 24.276], [-7.324, -3.459, 24.665], [-5.192, -1.9, 25.127]]}, "structure_relaxed_in_r2scan": {"lattice_angstrom": [[-6.077, 0.0, 0.0], [-3.038, -5.808, 0.0], [-2.911, -1.462, 42.789]], "species": ["Ga", "Ga", "Ga", "Ga", "Pd", "Ga", "Ga", "Ga", "Ga", "O", "O", "O", "O", "O", "O", "Ga", "Ga", "Ga", "Ga", "O", "O", "O", "O", "Ga", "Ga", "Ga", "Ga", "O", "O", "O", "O", "O", "O", "O", "O", "Ga", "Ga", "Ga", "Ga", "O", "O", "O", "O", "Ga", "Ga", "Ga", "Ga", "O", "O", "O", "O", "O", "O", "O", "O", "Ga", "Ga", "Ga", "Ga", "O", "O", "O", "O", "Ga", "Ga", "Ga", "Ga", "O", "O", "O", "O", "O", "O", "O", "O", "Ga", "Ga", "Ga", "Ga", "O", "O", "O", "O", "Ga", "Ga", "Ga", "O", "O", "O", "Ga", "O", "Ga", "Ga", "Pd", "Pd", "Ga", "Ga", "Ga", "Ga", "Pd", "Ga", "Ga", "Ga", "Ga", "Ga", "Pd", "Ga", "Ga", "Ga", "Ga", "Ga", "Pd", "Ga", "Ga", "Ga", "Ga", "Ga", "Pd", "Ga"], "cartesian_positions_angstrom": [[-5.83, -0.166, -17.057], [-5.476, -3.721, -16.527], [-7.917, -3.641, -15.971], [-3.483, -1.689, -15.672], [-4.649, -5.733, -15.055], [-5.197, -0.275, -14.524], [-4.545, -3.424, -13.945], [-1.531, -1.458, -13.157], [-7.586, -4.367, -12.961], [-6.228, -2.962, -12.851], [-2.901, -2.939, -12.805], [-1.512, -1.505, -11.066], [-7.583, -4.249, -10.975], [-4.559, -4.177, -10.943], [-4.564, -1.572, -10.92], [-6.014, -2.871, -10.864], [-3.107, -2.867, -10.858], [-4.556, -5.752, -10.02], [-7.595, -5.825, -9.963], [-6.06, -5.771, -8.967], [-3.052, -5.764, -8.967], [-6.094, -2.896, -8.92], [-3.02, -2.896, -8.921], [-4.557, -2.886, -7.89], [-1.518, -2.882, -7.856], [-3.034, -0.072, -7.034], [-6.08, -0.071, -7.034], [-4.557, -1.281, -6.992], [-1.518, -1.283, -6.955], [-4.557, -4.462, -6.881], [-7.595, -4.471, -6.875], [-3.037, -5.65, -5.044], [-6.078, -5.65, -5.044], [-3.038, -3.038, -4.931], [-6.076, -3.038, -4.931], [-7.596, -4.247, -4.864], [-4.557, -4.247, -4.864], [-6.076, -1.428, -4.054], [-3.038, -1.428, -4.054], [-4.557, -1.385, -3.02], [-1.519, -1.385, -3.02], [-7.596, -4.382, -2.931], [-4.557, -4.382, -2.931], [-6.076, -4.339, -1.897], [-3.038, -4.339, -1.897], [-4.557, -1.52, -1.087], [-1.519, -1.52, -1.087], [-3.038, -2.729, -1.02], [-6.076, -2.729, -1.02], [-3.038, -0.118, -0.913], [-6.076, -0.118, -0.913], [-4.557, -1.303, 0.913], [-1.519, -1.303, 0.913], [-7.596, -4.5, 1.02], [-4.557, -4.5, 1.02], [-6.076, -5.709, 1.087], [-3.038, -5.709, 1.087], [-4.557, -2.89, 1.897], [-1.519, -2.89, 1.897], [-3.038, -2.847, 2.931], [-6.076, -2.847, 2.931], [-3.038, -0.036, 3.02], [-6.076, -0.036, 3.02], [-4.557, -5.802, 4.054], [-7.596, -5.802, 4.054], [-3.038, -2.982, 4.864], [-6.076, -2.982, 4.864], [-7.596, -4.192, 4.931], [-4.557, -4.192, 4.931], [-1.52, -1.579, 5.04], [-4.559, -1.577, 5.038], [-3.044, -2.762, 6.87], [-6.075, -2.768, 6.879], [-6.083, -0.134, 6.967], [-3.037, -0.131, 6.985], [-4.56, -1.342, 7.029], [-1.521, -1.351, 7.037], [-3.061, -4.342, 7.882], [-6.067, -4.341, 7.91], [-7.617, -4.304, 8.912], [-4.558, -1.484, 8.948], [-1.515, -1.458, 8.97], [-4.549, -4.339, 8.971], [-6.067, -1.484, 9.985], [-3.045, -1.412, 9.98], [-7.553, -4.303, 10.851], [-6.125, -5.649, 10.916], [-6.104, -3.034, 10.959], [-9.012, -5.717, 11.016], [-4.659, -4.375, 10.982], [-3.056, -2.984, 11.015], [-5.761, -0.144, 13.012], [-3.359, -2.841, 13.034], [-4.741, -4.781, 13.724], [-7.488, -4.046, 13.921], [-1.431, -1.512, 14.174], [-3.684, -0.513, 14.418], [-5.343, -2.679, 14.886], [-3.282, -4.379, 15.842], [-7.322, -2.73, 16.496], [-3.52, -1.72, 16.661], [-0.517, -0.537, 17.553], [-7.234, -5.088, 17.297], [-5.24, -3.331, 17.867], [-2.097, -2.555, 18.927], [-4.323, -1.024, 19.138], [-5.236, -5.463, 19.397], [-8.197, -4.761, 20.398], [-4.305, -3.166, 20.436], [-6.486, -1.445, 20.493], [-3.488, -0.91, 21.816], [-4.313, -5.159, 21.946], [-6.529, -3.815, 22.064], [-3.482, -3.054, 23.388], [-1.092, -1.532, 23.139], [-8.23, -5.564, 23.509], [-5.337, -5.081, 24.312], [-7.273, -3.466, 24.697], [-5.199, -1.866, 25.106]]}}, {"contact_face": "(101)", "contact_strains_percent": [-1.7, -5.6], "area_angstrom2": 35.3, "formula": "Ga54O48Pd7", "electron_barrier_eV": 0.38, "hole_barrier_eV": 3.81, "interface_energy_J_per_m2": 1.06, "rough_electron_barriers_at_the_semiconductors_upper_and_lower_faces_from_the_field_in_its_middle_eV": [0.48, 0.28], "k_mesh": [6, 6, 1], "largest_force_eV_per_angstrom": 0.069, "relaxation_settled": true, "thickest_mixed_layer_angstrom": 0.0, "contact_atoms": 29, "contact_atoms_over_3.6_angstrom_from_the_semiconductors": 21, "structure_from_the_learned_potential": {"lattice_angstrom": [[-6.077, 0.0, 0.0], [-3.038, -5.808, 0.0], [-0.616, -2.383, 38.368]], "species": ["Ga", "Pd", "Ga", "Ga", "Ga", "Ga", "Pd", "Ga", "Ga", "O", "Ga", "O", "O", "O", "Ga", "Ga", "Ga", "O", "O", "O", "O", "Ga", "Ga", "Ga", "Ga", "O", "O", "O", "O", "O", "O", "O", "O", "Ga", "Ga", "Ga", "Ga", "O", "O", "O", "O", "Ga", "Ga", "Ga", "Ga", "O", "O", "O", "O", "O", "O", "O", "O", "Ga", "Ga", "Ga", "Ga", "O", "O", "O", "O", "Ga", "Ga", "Ga", "Ga", "O", "O", "O", "O", "O", "O", "O", "O", "Ga", "Ga", "Ga", "Ga", "O", "O", "O", "O", "Ga", "Ga", "O", "O", "Ga", "Ga", "O", "O", "Ga", "Ga", "Pd", "Pd", "Ga", "Pd", "Ga", "Ga", "Ga", "Pd", "Ga", "Ga", "Ga", "Ga", "Ga", "Pd", "Ga", "Ga", "Ga", "Ga"], "cartesian_positions_angstrom": [[-8.68, -5.582, -16.264], [-3.407, -0.964, -16.293], [-5.628, -2.533, -15.994], [-2.746, -3.02, -14.569], [-1.358, -0.659, -14.577], [-6.817, -5.23, -14.27], [-6.533, -2.856, -13.642], [-4.508, -4.264, -13.211], [-4.805, -1.271, -13.044], [-4.467, -4.212, -11.113], [-6.161, -2.891, -10.956], [-4.494, -1.549, -11.012], [-7.651, -4.179, -10.996], [-1.583, -1.592, -10.973], [-3.004, -2.885, -10.707], [-4.547, -5.801, -10.053], [-7.583, -5.745, -10.008], [-3.04, -5.755, -9.021], [-6.053, -5.731, -9.019], [-6.067, -2.909, -8.99], [-3.056, -2.912, -8.851], [-7.563, -2.88, -7.866], [-4.6, -2.88, -7.844], [-0.001, -0.044, -7.042], [-3.034, -0.066, -7.04], [-1.505, -1.264, -7.026], [-4.568, -1.256, -7.024], [-7.581, -4.466, -6.913], [-4.569, -4.468, -6.899], [-3.037, -5.654, -5.074], [-6.077, -5.66, -5.075], [-3.038, -3.038, -4.931], [-6.076, -3.038, -4.931], [-7.596, -4.247, -4.864], [-4.557, -4.247, -4.864], [-6.076, -1.428, -4.054], [-3.038, -1.428, -4.054], [-4.557, -1.385, -3.02], [-1.519, -1.385, -3.02], [-7.596, -4.382, -2.931], [-4.557, -4.382, -2.931], [-6.076, -4.339, -1.897], [-3.038, -4.339, -1.897], [-4.557, -1.52, -1.087], [-1.519, -1.52, -1.087], [-3.038, -2.729, -1.02], [-6.076, -2.729, -1.02], [-3.038, -0.118, -0.913], [-6.076, -0.118, -0.913], [-4.557, -1.303, 0.913], [-1.519, -1.303, 0.913], [-7.596, -4.5, 1.02], [-4.557, -4.5, 1.02], [-6.076, -5.709, 1.087], [-3.038, -5.709, 1.087], [-4.557, -2.89, 1.897], [-1.519, -2.89, 1.897], [-3.038, -2.847, 2.931], [-6.076, -2.847, 2.931], [-3.038, -0.036, 3.02], [-6.076, -0.036, 3.02], [-4.557, -5.802, 4.054], [-7.596, -5.802, 4.054], [-3.038, -2.982, 4.864], [-6.076, -2.982, 4.864], [-7.596, -4.192, 4.931], [-4.557, -4.192, 4.931], [-1.52, -1.572, 5.068], [-4.556, -1.572, 5.072], [-3.037, -2.759, 6.906], [-6.079, -2.763, 6.908], [-6.074, -0.139, 7.002], [-3.044, -0.143, 7.038], [-1.518, -1.346, 7.021], [-4.562, -1.354, 7.03], [-3.026, -4.34, 7.876], [-6.085, -4.333, 7.894], [-1.508, -1.476, 8.972], [-4.544, -4.31, 8.937], [-7.606, -4.339, 8.975], [-4.573, -1.469, 8.999], [-3.032, -1.386, 9.956], [-6.089, -1.484, 10.013], [-6.05, -5.664, 10.972], [-6.077, -3.046, 10.983], [-7.518, -4.395, 10.926], [-4.621, -4.3, 10.852], [-3.003, -2.97, 10.998], [-3.099, -5.694, 11.027], [-2.725, -2.744, 12.924], [-0.427, 0.057, 13.023], [-7.405, -4.699, 13.797], [-4.771, -3.774, 13.819], [-4.644, -1.31, 14.359], [-7.037, -1.99, 14.406], [-2.401, -0.144, 15.042], [-2.936, -3.942, 15.622], [-6.0, -3.583, 16.096], [-4.345, 0.138, 16.72], [-0.556, -1.056, 16.886], [-4.157, -2.335, 17.395], [-8.014, -3.492, 18.058], [-5.399, -5.577, 18.424], [-4.914, -0.231, 19.216], [-0.929, -1.662, 19.491], [-4.997, -3.334, 19.67], [-1.893, -3.774, 20.706], [-3.888, -5.649, 21.187], [-3.211, -1.263, 20.874]]}, "structure_relaxed_in_r2scan": {"lattice_angstrom": [[-6.077, 0.0, 0.0], [-3.038, -5.808, 0.0], [-0.502, -2.555, 38.483]], "species": ["Ga", "Pd", "Ga", "Ga", "Ga", "Ga", "Pd", "Ga", "Ga", "O", "Ga", "O", "O", "O", "Ga", "Ga", "Ga", "O", "O", "O", "O", "Ga", "Ga", "Ga", "Ga", "O", "O", "O", "O", "O", "O", "O", "O", "Ga", "Ga", "Ga", "Ga", "O", "O", "O", "O", "Ga", "Ga", "Ga", "Ga", "O", "O", "O", "O", "O", "O", "O", "O", "Ga", "Ga", "Ga", "Ga", "O", "O", "O", "O", "Ga", "Ga", "Ga", "Ga", "O", "O", "O", "O", "O", "O", "O", "O", "Ga", "Ga", "Ga", "Ga", "O", "O", "O", "O", "Ga", "Ga", "O", "O", "Ga", "Ga", "O", "O", "Ga", "Ga", "Pd", "Pd", "Ga", "Pd", "Ga", "Ga", "Ga", "Pd", "Ga", "Ga", "Ga", "Ga", "Ga", "Pd", "Ga", "Ga", "Ga", "Ga"], "cartesian_positions_angstrom": [[-8.695, -5.384, -16.24], [-3.412, -0.786, -16.371], [-5.59, -2.36, -15.971], [-2.734, -3.122, -14.617], [-1.399, -0.646, -14.612], [-6.828, -5.21, -14.232], [-6.541, -2.795, -13.629], [-4.564, -4.261, -13.229], [-4.765, -1.276, -13.014], [-4.458, -4.227, -11.075], [-6.174, -2.914, -11.008], [-4.48, -1.567, -10.961], [-7.662, -4.194, -10.915], [-1.593, -1.608, -10.913], [-3.009, -2.903, -10.678], [-4.544, -5.807, -10.036], [-7.58, -5.771, -9.976], [-3.041, -5.777, -8.974], [-6.048, -5.744, -8.972], [-6.065, -2.915, -8.961], [-3.058, -2.921, -8.809], [-7.557, -2.884, -7.867], [-4.605, -2.884, -7.837], [-0.0, -0.058, -7.035], [-3.031, -0.079, -7.033], [-1.505, -1.284, -6.964], [-4.565, -1.271, -6.964], [-7.582, -4.469, -6.874], [-4.568, -4.474, -6.86], [-3.037, -5.647, -5.038], [-6.077, -5.653, -5.038], [-3.038, -3.038, -4.931], [-6.076, -3.038, -4.931], [-7.596, -4.247, -4.864], [-4.557, -4.247, -4.864], [-6.076, -1.428, -4.054], [-3.038, -1.428, -4.054], [-4.557, -1.385, -3.02], [-1.519, -1.385, -3.02], [-7.596, -4.382, -2.931], [-4.557, -4.382, -2.931], [-6.076, -4.339, -1.897], [-3.038, -4.339, -1.897], [-4.557, -1.52, -1.087], [-1.519, -1.52, -1.087], [-3.038, -2.729, -1.02], [-6.076, -2.729, -1.02], [-3.038, -0.118, -0.913], [-6.076, -0.118, -0.913], [-4.557, -1.303, 0.913], [-1.519, -1.303, 0.913], [-7.596, -4.5, 1.02], [-4.557, -4.5, 1.02], [-6.076, -5.709, 1.087], [-3.038, -5.709, 1.087], [-4.557, -2.89, 1.897], [-1.519, -2.89, 1.897], [-3.038, -2.847, 2.931], [-6.076, -2.847, 2.931], [-3.038, -0.036, 3.02], [-6.076, -0.036, 3.02], [-4.557, -5.802, 4.054], [-7.596, -5.802, 4.054], [-3.038, -2.982, 4.864], [-6.076, -2.982, 4.864], [-7.596, -4.192, 4.931], [-4.557, -4.192, 4.931], [-1.522, -1.581, 5.031], [-4.559, -1.58, 5.032], [-3.046, -2.76, 6.864], [-6.08, -2.765, 6.869], [-6.085, -0.132, 6.945], [-3.044, -0.131, 6.972], [-1.524, -1.344, 7.013], [-4.566, -1.342, 7.021], [-3.056, -4.345, 7.868], [-6.08, -4.339, 7.894], [-1.519, -1.467, 8.929], [-4.554, -4.313, 8.934], [-7.62, -4.347, 8.912], [-4.575, -1.469, 8.948], [-3.04, -1.403, 9.936], [-6.094, -1.479, 9.976], [-6.085, -5.664, 10.911], [-6.117, -3.05, 10.91], [-7.552, -4.4, 10.868], [-4.649, -4.297, 10.925], [-2.991, -2.985, 10.957], [-3.083, -5.702, 10.979], [-2.698, -2.733, 12.922], [-0.478, 0.038, 13.015], [-7.413, -4.702, 13.757], [-4.755, -3.82, 13.837], [-4.626, -1.345, 13.996], [-7.042, -1.998, 14.485], [-2.451, -0.165, 15.023], [-2.885, -3.828, 15.615], [-5.951, -3.568, 16.137], [-4.341, 0.192, 16.729], [-0.529, -1.092, 16.904], [-4.179, -2.269, 17.523], [-8.058, -3.473, 18.095], [-5.305, -5.549, 18.344], [-4.88, -0.148, 19.251], [-0.867, -1.683, 19.503], [-5.032, -3.401, 19.809], [-1.787, -3.782, 20.772], [-3.776, -5.65, 21.2], [-3.139, -1.224, 20.884]]}}], "notes_on_the_results": {"notes": ["at electron barriers under 0.31 eV the Fermi level is inside r²SCAN's own conduction band, whose electrons may hold the barrier up", "the search could add or remove atoms at the chemical potentials given, as if from a reservoir, and the interface energy includes what that gained; had the two crystals been their only source, with pure elements left over, the same cells would give 1.34 J/m², or less if those elements reacted in turn", "the valence edge is the highest level on the k-mesh, without spin–orbit coupling, so the gap and the hole barrier may be a little over this method's converged values"]}, "run_times": ["structure search with the learned potential PET-MAD, 2 runs (109 to 119 atoms): 403 to 633 s each on 16 vCPUs (Intel Xeon).", "r²SCAN relaxation, 2 runs (109 to 119 atoms): 146 to 165 s each on 16 vCPUs (AMD EPYC).", "r²SCAN single point (119 atoms): 413 s on 16 vCPUs (AMD EPYC).", "r²SCAN single point (109 atoms): 221 s on 16 vCPUs (AMD EPYC)."]}